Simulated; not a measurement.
{"formula": "CoC4N2H4Cl2", "space_group": "Cmmm", "property": "one free layer's structure and bands, and the energy to peel it off the crystal", "method": {"name": "r²SCAN+rVV10, with HSE06 for the gap that is marked so", "program": "dft", "known_error": "Layers with moments or a Hubbard U are all but untested against measurement, and in our tests of r²SCAN+rVV10 on others its exfoliation energies lay within the wide scatter of measurements for three crystals and 35% under the one measurement for a fourth, the gaps of 11 monolayers were on average a fifth narrower than tunnelling spectra give on a substrate (which itself narrows them), and the ionisation energies of three dichalcogenides were within 0.15 eV of the usual values on a substrate, so that with the narrow gaps their affinities came out 0.4 to 0.6 eV too large, while wide-gap BN's ionisation energy was 1.5 eV too small. Those tests were all without HSE06."}, "notes": ["The gap is called direct or indirect in the zone of the layer's magnetic cell.", "X lies along the layer's a, and Y along its b.", "The layer's values leave out spin–orbit coupling.", "The free layer keeps the order of spins that it has within the crystal, and no other was tried.", "The crystal's spins or orbitals distort it. The bulk structure given here averages that out, but the layer keeps it, and its strain and contacts are counted from the distorted crystal.", "The shortest contact between the crystal's layers is H–H.", "The layer was relaxed with about 14 Å of vacuum between its images, keeping its symmetry, and wasn't tested for distortions or unstable vibrations. Its cell is converged to about 0.3% by its stress, with any steps made between relaxations in fixed cells.", "The space group and the ground state are the bulk crystal's, as are the sizes of the errors in the later notes, though their warnings about the method hold for the layer too.", "The remaining notes are on the crystal's structure and ground state.", "Without a U, the gap in r²SCAN+rVV10 of a compound with moments on an open d shell can be several times too narrow.", "r²SCAN+rVV10 can choose the wrong magnetic order, or give one to a crystal that really has none."], "caution": "Some of these results are doubtful; see the notes after them.", "structure": {"free_layer": {"layer_group_in_its_standard_setting": "p2/m11", "cell": {"a": 3.516, "b": 13.95, "gamma": 90.0}, "columns": ["element", "x", "y", "height_Å", "moment_within_its_sphere_μB"], "atoms": [["Co", 0.0, 0.0, 0.0, -2.55], ["Co", 0.0, 0.5, 0.0, 2.55], ["C", 0.0, 0.2993, -1.145, -0.01], ["C", 0.0, 0.7993, -1.145, 0.01], ["C", 0.0, 0.2001, -1.139, 0.0], ["C", 0.0, 0.7001, -1.139, 0.0], ["C", 0.0, 0.2999, 1.139, 0.0], ["C", 0.0, 0.7999, 1.139, 0.0], ["C", 0.0, 0.2007, 1.145, 0.01], ["C", 0.0, 0.7007, 1.145, -0.01], ["N", 0.0, 0.3495, -0.006, 0.04], ["N", 0.0, 0.8495, -0.006, -0.04], ["N", 0.0, 0.1505, 0.006, -0.04], ["N", 0.0, 0.6505, 0.006, 0.04], ["H", 0.0, 0.34, -2.067, 0.0], ["H", 0.0, 0.84, -2.067, 0.0], ["H", 0.0, 0.159, -2.057, 0.0], ["H", 0.0, 0.659, -2.057, 0.0], ["H", 0.0, 0.341, 2.057, 0.0], ["H", 0.0, 0.841, 2.057, 0.0], ["H", 0.0, 0.16, 2.067, 0.0], ["H", 0.0, 0.66, 2.067, 0.0], ["Cl", 0.5, 0.4977, -1.688, 0.11], ["Cl", 0.5, 0.9977, -1.688, -0.11], ["Cl", 0.5, 0.0023, 1.688, -0.11], ["Cl", 0.5, 0.5023, 1.688, 0.11]], "relaxed_in": "r²SCAN+rVV10"}, "bulk_crystal": {"cell": {"a": 6.994, "b": 12.016, "c": 3.491}, "sites": [["Co", "2a", 0, 0, 0], ["C", "8p", 0.0989, 0.4051, 0], ["N", "4g", 0.3011, 0, 0], ["H", "8p", 0.178, 0.328, 0], ["Cl", "4j", 0, 0.1422, 0.5]], "relaxed_in": "r²SCAN+rVV10", "starting_structure": "a measured one from the Crystallography Open Database"}}, "values": {"exfoliation_energy_meV_per_Å2": 18.9, "exfoliation_energy_meV_per_atom": 36, "layer_band_gap_eV": 1.48, "layer_gap_is_direct": true, "layer_valence_top_at": "X", "layer_conduction_bottom_at": "X", "layer_band_gap_hse06_eV": 2.76, "layer_ionisation_energy_eV": 5.55, "layer_electron_affinity_eV": 4.07, "layer_magnetic_order": "antiferromagnetic", "layer_thickness_between_outermost_nuclei_Å": 4.13, "layer_strain_when_freed_percent": {"least": -0.3, "greatest": 0.7}, "layer_spacing_in_the_crystal_Å": 6.01, "shortest_contact_between_layers_Å": 2.1}, "ground_state": {"method": "r²SCAN+rVV10", "program": "dft", "energy_above_hull_meV_per_atom": 182, "magnetic_order": "antiferromagnetic"}, "notes_on_the_results": {"notes": ["Where the edges lie is less sure than the gap, since other valleys may come close.", "In HSE06, by the DFT code, at the same positions and without spin–orbit coupling, the layer's gap is 2.76 eV. The crystal's gap in HSE06 is 2.93 eV.", "The cell given is the layer's magnetic one, with 2 times the area of its chemical cell.", "The remaining notes are on the crystal's structure and ground state.", "In its magnetic order, a distortion strains the crystal by up to 0.4% and shifts atoms by up to 0.02 Å, which is averaged out in the structure that is given."]}, "run_times": {"this_property": ["r²SCAN+rVV10 single point, 9 runs (26 atoms, spin-polarised): from 10 s (70 k-points) to 15 s (14 k-points, cell with vacuum) on 16 vCPUs (AMD EPYC), summing to 2.0 min.", "r²SCAN+rVV10 relaxation in a fixed cell, 5 runs (26 atoms, spin-polarised): from 22 s (14 k-points, cell with vacuum, 5 steps) to 30 s (14 k-points, cell with vacuum, 6 steps) on 16 vCPUs (AMD EPYC), summing to 2.1 min.", "r²SCAN+rVV10 single point with band energies, 2 runs (26 atoms, 14 k-points, spin-polarised, cell with vacuum): 30 s (bands at 16 k-points) and 40 s (bands at 40 k-points) on 16 vCPUs (AMD EPYC).", "HSE06 single point with band energies (26 atoms, 10 k-points, bands at 5 k-points, spin-polarised, cell with vacuum): 64 s on 32 vCPUs (AMD EPYC).", "HSE06 single point with band energies (26 atoms, 30 k-points, bands at 3 k-points, spin-polarised): 42 s on 16 vCPUs (AMD EPYC).", "Together these used 2.2 vCPU-hours."]}}